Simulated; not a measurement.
{"material": "amorphous La₅₇Zr₄₃ oxide", "nominal_atomic_percent": {"La": 20.99, "O": 63.17, "Zr": 15.84}, "how_its_cells_were_made": "The learned potential PET-MAD-S 1.6 cooled 6 melts of about 101 atoms (starting temperature 4000 to 4300 K) at 87 to 94 K/ps, with its pressure corrected to DFT's, to 45% of their starting temperature, and then to 300 K in a few ps. VASP, in r²SCAN+rVV10 without spin, then relaxed each glass's atoms and volume at 0 K. Springs kept the hot anions from pairing. So fast a quench leaves more disorder than a real glass has, and the composition may really crystallise or unmix.", "cell": "Number 4 of 6. One cell's values scatter about the glass's.", "atoms_in_the_cell": {"La": 20, "O": 62, "Zr": 16}, "structure": {"method": "A learned potential's quench, last relaxed in r²SCAN+rVV10 by our DFT code.", "cubic_cell_side_angstrom": 11.381, "positions_angstrom": {"La": [[0.29, 4.51, 2.3], [2.4, 3.94, 10.76], [7.85, 5.12, 0.64], [6.5, 1.17, 4.71], [4.55, 5.45, 1.87], [3.53, 1.42, 2.45], [3.38, 11.24, 10.79], [5.67, 2.97, 10.34], [3.25, 10.3, 6.15], [4.55, 2.64, 7.06], [4.89, 7.39, 8.92], [1.91, 7.12, 4.82], [7.08, 9.02, 6.1], [10.91, 4.31, 6.35], [8.43, 1.69, 8.01], [9.32, 10.23, 10.04], [0.63, 0.92, 8.26], [10.01, 1.63, 4.21], [8.34, 1.6, 0.71], [8.51, 7.07, 8.89]], "O": [[1.42, 9.81, 8.06], [3.82, 5.97, 4.01], [2.65, 1.1, 6.83], [6.6, 6.46, 7.29], [6.45, 0.34, 6.95], [4.33, 7.9, 1.23], [6.67, 3.31, 7.94], [10.57, 8.41, 8.78], [10.48, 0.81, 10.51], [4.83, 8.45, 4.88], [7.77, 10.55, 4.7], [4.1, 1.99, 0.23], [11.29, 6.17, 4.39], [1.07, 7.16, 7.18], [6.55, 6.6, 1.73], [10.16, 10.85, 7.52], [1.02, 9.39, 5.24], [7.21, 6.93, 4.75], [2.7, 6.64, 9.42], [5.78, 4.39, 5.53], [1.85, 2.85, 1.58], [6.63, 6.78, 10.36], [9.0, 4.94, 5.11], [9.52, 8.07, 5.93], [6.63, 3.28, 1.19], [7.96, 0.99, 2.95], [2.15, 5.98, 1.43], [4.74, 0.9, 9.1], [0.08, 1.8, 6.14], [0.01, 3.68, 11.29], [3.59, 3.99, 8.61], [9.12, 5.02, 7.9], [2.59, 8.86, 3.02], [0.67, 4.81, 8.75], [0.43, 7.46, 11.12], [4.13, 10.78, 1.56], [5.49, 9.46, 10.4], [1.7, 1.6, 10.29], [6.57, 9.43, 2.2], [2.01, 4.14, 6.2], [1.78, 0.52, 4.05], [3.79, 6.56, 6.78], [9.63, 5.94, 10.67], [7.49, 0.44, 9.85], [8.55, 8.3, 0.01], [4.54, 4.82, 11.1], [8.28, 2.5, 5.81], [8.45, 3.33, 10.32], [0.4, 3.28, 4.16], [10.45, 2.72, 8.31], [9.67, 5.89, 2.11], [3.89, 2.38, 4.66], [1.34, 11.36, 1.41], [7.62, 9.31, 8.43], [4.84, 9.43, 7.64], [0.33, 8.57, 1.97], [8.91, 10.75, 0.93], [2.39, 9.05, 10.68], [10.4, 10.81, 3.5], [9.21, 8.3, 2.82], [10.34, 2.26, 1.89], [4.66, 11.04, 4.23]], "Zr": [[6.04, 10.75, 8.79], [10.26, 4.19, 9.72], [9.26, 6.79, 4.26], [4.65, 9.44, 2.97], [10.14, 7.54, 0.99], [7.51, 4.6, 6.52], [1.88, 2.23, 5.2], [0.89, 10.26, 3.16], [5.24, 6.39, 5.34], [2.34, 5.42, 7.76], [8.47, 10.21, 2.79], [11.02, 9.16, 6.85], [1.21, 8.06, 9.28], [6.37, 8.23, 0.5], [0.39, 1.55, 0.53], [2.14, 7.95, 1.03]]}}, "density": {"method": "The volume that VASP's r²SCAN+rVV10 gave after the learned potential's quench.", "known_error": "It was 4% from the measured density (root mean square) in 45 oxide glasses and dense films.", "g_per_cm3": 5.89}, "thermal_conductivity": {"method": "Calculated by the harmonic theory of Allen and Feldman, in r²SCAN+rVV10 without spin, by our plane-wave PAW DFT code. That relaxed the cell's atoms again at its volume, to 0.003 eV/Å, and found its force constants by perturbation theory, at 500 eV and Γ. They were interpolated to 4×4×4 wavevectors, with the long-ranged forces of the Born charges. A mode's diffusivity sums its couplings to the others by the heat flux, and we gave that sum's delta function a Gaussian's standard deviation of 0.95 meV, which is four spacings of the lower half of the modes. The modes have Bose–Einstein statistics, and the structure is frozen at every temperature. Anharmonicity, the long free paths of sound waves, any electrons' heat and a film's interfaces are left out.", "known_error": "It usually reads low, and it failed its check on films. For about 55 bulk oxide glasses at room temperature, it gave a median 0.8 of the measured value, and 0.65 to 1.1 for eight in ten. About a quarter of those were measured as diffusivities, which we multiplied by our own heat capacities. For 19 oxide and nitride films the median was 0.8 too, but that range was 0.5 to 1.6, and it predicted the changes between one laboratory's films no better than assuming none. In–Zn and In–Ga–Zn oxides read 0.45 to 0.75, and no oxide of Hf or Zr could be checked. Other temperatures are nearly unchecked, and the cold values can be much lower still, as Si₃N₄'s was at 100 K.", "cautions": ["Some of these results are doubtful; see the notes after them."], "at_300_k_w_per_m_k": 0.81, "along_x_y_and_z_at_300_k_w_per_m_k": [0.86, 0.752, 0.817], "by_temperature_w_per_m_k": {"100 K": 0.443, "150 K": 0.596, "200 K": 0.698, "250 K": 0.765, "300 K": 0.81, "400 K": 0.864, "500 K": 0.892, "600 K": 0.908}, "notes_on_the_results": {"cautions": ["In this cell, some interpolated modes away from Γ are imaginary, and are left out."]}}, "dielectric_response": {"method": "Perturbation theory in r²SCAN+rVV10 by our DFT code, on a shifted 2×2×2 mesh, with the ions' part from the harmonic modes at Γ. One soft mode can dominate that part in a cell.", "known_error": "These weren't themselves checked against measurements. In 356 oxide cells both constants were a median 2% above those of a method in VASP, whose static constant erred by about 25% against measured oxides. That one was 1.6 to 1.8 times too high for five of nine films with much La or Zr, and only 0.4 to 0.6 of the four highest measured constants, those of Nb₂O₅, SrTa₂O₆, LaLuO₃ and a bismuth borate.", "electronic_dielectric_constant": 4.44, "static_dielectric_constant": 28.6, "mean_born_charges_e": {"La": 4.16, "O": -2.67, "Zr": 5.15}}, "run_times": ["r²SCAN+rVV10 relaxation, perturbation theory with a field and Allen–Feldman sums in our DFT code (98 atoms): 655 s on 16 vCPUs (AMD EPYC)."]}